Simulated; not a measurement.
{"formula": "AgInSnS4", "space_group": "Imma", "property": "Seebeck coefficient against doping and temperature", "of": {"carriers": "electrons"}, "method": {"name": "Boltzmann equation at a constant relaxation time, on r²SCAN's bands with spin–orbit coupling", "program": "The DFT code and BoltzTraP2 26.3.1", "known_error": "In our tests on 18 doped crystals with gaps under 1 eV in r²SCAN, it missed 76 measured coefficients by 24 μV/K in the median, and nine in ten by under 100."}, "notes": ["BoltzTraP2 interpolated the bands from 424 k-points that symmetry leaves distinct, and misses further points near the edges by about 4 meV.", "Each mass is that of one parabolic band with as many electrons and the same conductivity or Seebeck coefficient. Those are of the electrons alone, and count the undoped crystal's own among them.", "The values without an axis are for grains of all orientations side by side.", "While one sign of carrier conducts, the coefficient depends on how the relaxation time changes with energy, and not on its length. The second set of values has scattering in proportion to the density of states, which in doped crystals missed measurements by more, nearly always falling short, and sometimes had the wrong sign.", "Doping only moves the Fermi level in the static crystal's bands, which is crude at 10²¹ per cm³. Phonon drag and polarons are left out, and whether the crystal can be so doped or so heated isn't calculated.", "The remaining notes are on the crystal's structure and ground state.", "r²SCAN puts Cu's and Ag's filled d levels too high, so such a compound's gap is typically 0.6 to 1.1 eV too narrow, and can close."], "caution": "Some of these results are doubtful; see the notes after them.", "values": {"net_doping_per_cm3": [1e+18, 1e+19, 1e+20, 1e+21], "seebeck_coefficient_microvolt_per_K": {"300 K": [-272, -109, -47, null], "600 K": [-375, -194, -97, null], "900 K": [-423, -272, -146, null]}, "seebeck_coefficient_with_scattering_by_density_of_states_microvolt_per_K": {"300 K": [-216, -64, 38, null], "600 K": [-303, -121, 14, null], "900 K": [-352, -172, -19, null]}, "seebeck_coefficient_by_axis_microvolt_per_K": {"a": {"300 K": [-273, -110, -50, null], "600 K": [-378, -197, -103, null], "900 K": [-416, -279, -155, null]}, "b": {"300 K": [-273, -110, -38, null], "600 K": [-374, -191, -84, null], "900 K": [-424, -263, -132, null]}, "c": {"300 K": [-271, -106, -55, null], "600 K": [-374, -194, -105, null], "900 K": [-430, -276, -152, null]}}, "conductivity_over_relaxation_time_1e18_per_ohm_m_s": {"300 K": [0.15, 1.3, 7.9, null], "600 K": [0.12, 1.1, 7.4, null], "900 K": [0.11, 0.94, 6.8, null]}, "conductivity_over_relaxation_time_by_axis_1e18_per_ohm_m_s": {"a": {"300 K": [0.13, 1.2, 7.3, null], "600 K": [0.11, 1.0, 7.0, null], "900 K": [0.11, 0.86, 6.5, null]}, "b": {"300 K": [0.17, 1.5, 8.7, null], "600 K": [0.14, 1.3, 8.0, null], "900 K": [0.13, 1.1, 7.2, null]}, "c": {"300 K": [0.14, 1.3, 7.6, null], "600 K": [0.12, 1.1, 7.3, null], "900 K": [0.11, 0.9, 6.8, null]}}, "undoped_seebeck_coefficient_microvolt_per_K": {"600 K": -520, "900 K": -358}, "undoped_seebeck_coefficient_with_scattering_by_density_of_states_microvolt_per_K": {"600 K": -704, "900 K": -440}, "undoped_seebeck_coefficient_by_axis_microvolt_per_K": {"a": {"600 K": -384, "900 K": -281}, "b": {"600 K": -611, "900 K": -406}, "c": {"600 K": -554, "900 K": -381}}, "undoped_conductivity_over_relaxation_time_1e18_per_ohm_m_s": {"600 K": 0.0013, "900 K": 0.046}, "undoped_conductivity_over_relaxation_time_by_axis_1e18_per_ohm_m_s": {"a": {"600 K": 0.0013, "900 K": 0.045}, "b": {"600 K": 0.0014, "900 K": 0.049}, "c": {"600 K": 0.0012, "900 K": 0.043}}, "undoped_carriers_of_each_sign_per_cm3": {"600 K": 9100000000000000.0, "900 K": 4e+17}, "fermi_level_above_the_conduction_band_bottom_eV": {"300 K": [-0.01, 0.08, 0.29, null], "600 K": [-0.09, 0.05, 0.26, null], "900 K": [-0.2, -0.02, 0.22, null]}, "conductivity_mass_in_electron_masses": {"300 K": [0.19, 0.21, 0.36, null], "600 K": [0.23, 0.25, 0.38, null], "900 K": [0.28, 0.3, 0.41, null]}, "seebeck_mass_in_electron_masses": {"300 K": [0.18, 0.19, 0.34, null], "600 K": [0.2, 0.21, 0.37, null], "900 K": [0.26, 0.27, 0.42, null]}, "highest_power_factor_over_relaxation_time_1e10_W_per_m_K2_s": {"300 K": 3.1, "600 K": 11, "900 K": 21}, "doping_at_that_power_factor_per_cm3": {"300 K": 4e+20, "600 K": 5e+20, "900 K": 5e+20}, "seebeck_coefficient_at_that_power_factor_microvolt_per_K": {"300 K": -37, "600 K": -68, "900 K": -93}, "with_a_coefficient_of_at_least_100_microvolt_per_K": {"highest_power_factor_over_relaxation_time_1e10_W_per_m_K2_s": {"300 K": 1.6, "600 K": 6.4, "900 K": 21}, "doping_at_that_power_factor_per_cm3": {"300 K": 6e+18, "600 K": 8e+19, "900 K": 4e+20}, "seebeck_coefficient_at_that_power_factor_microvolt_per_K": {"300 K": -136, "600 K": -101, "900 K": -100}}, "gap_of_these_bands_eV": 0.92}, "structure": {"cell": {"a": 7.65, "b": 7.657, "c": 10.825}, "sites": [["Ag", "4e", 0, 0.25, 0.6177], ["In", "4a", 0, 0, 0], ["Sn", "4c", 0.25, 0.25, 0.25], ["S", "8h", 0, 0.0186, 0.2457], ["S", "8i", 0.2324, 0.25, 0.014]], "relaxed_in": "r²SCAN", "starting_structure": "a calculated one from the Materials Project"}, "ground_state": {"method": "r²SCAN", "program": "dft", "energy_above_hull_meV_per_atom": 0, "magnetic_order": "none"}, "notes_on_the_results": {"notes": ["The undoped crystal's own electrons and holes change the coefficient by 10 μV/K or more up to 10¹⁸ per cm³ at 900 K, and the second set's often at heavier doping and lower temperature too. Those values hang on the gap, and on giving electrons and holes the same relaxation time. r²SCAN usually makes a gap too narrow. HSE06 gives these bands a gap of 1.45 eV.", "The bands have a gap of 0.92 eV, against a gap of 0.92 eV without spin–orbit coupling.", "Within 0.3 eV of their bottom, the conduction bands have minima at Γ (one valley) and at Γ (one valley, 0.28 eV higher).", "The undoped values hang on the gap, and the coefficient above all on the assumption that electrons and holes have the same relaxation time. At 600 K they hold only for a perfect crystal, since a real one's defects can outnumber so few carriers. At 600 K the coefficient can be tens of μV/K off, since the sums count no state over 18 kT from the Fermi level. At 300 K the gap is too wide for the sums to give them.", "A null Seebeck coefficient at one doping is where the Fermi level would lie over 0.5 eV beyond the gap, which wasn't calculated.", "The highest power factor is sought among the dopings of 10¹⁷ to 10²¹ per cm³ that give the coefficient the carriers' own sign, and leave the Fermi level within 0.5 eV of the gap. At 300, 600 and 900 K its coefficient is under 100 μV/K in size, so the carriers' own conduction of heat would leave a poor thermoelectric."]}, "run_times": {"this_property": ["r²SCAN+SOC single point with band energies, 4 runs (14 atoms, 4×4×4 k-mesh): from 10 s (bands at 4 k-points) to 92 s (bands at 261 k-points) on 16 vCPUs (AMD EPYC), summing to 3.0 min.", "BoltzTraP2, band interpolation and Boltzmann transport (14 atoms, 14 bands, 424 irreducible k-points): 15 s on 4 vCPUs (AMD EPYC).", "BoltzTraP2, band interpolation and search for valleys (14 atoms, 14 bands, 424 irreducible k-points): 12 s on 4 vCPUs (AMD EPYC).", "Together these used 50 vCPU-minutes."]}}